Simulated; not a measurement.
{"formula": "ScMgHfFe", "space_group": "P4mm", "property": "relaxed structure and formation energy", "method": {"name": "r²SCAN", "program": "dft", "known_error": "On magnetic metals in our tests, it missed measured formation enthalpies by 0.08 eV per atom and volumes by 2% on average. Its competing phases and elements may have used any of our builds. Put on one zero, their energies agreed within 0.13 meV per atom in nine of ten, but about one magnetic run in fifty ended in another state."}, "notes": ["A learned potential took the relaxation's first steps, and DFT finished it. No distortion of lower symmetry was looked for, except any that an order of spins or orbitals brings, so the crystal may be unstable against one.", "The values with spin–orbit coupling rest on a further run, with no atom moved and the spins started along c. All the others leave it out.", "The hull is built from a list of measured and predicted phases of these elements, in the same method. Most of those were relaxed by a learned potential and then loosely by DFT, which in a few left the potential's cell as it was.", "In our tests the cohesive energies of 22 transition metals missed by 0.4 eV per atom on average, and a compound carries its elements' errors in proportion.", "The states at the Fermi level are averaged over about 0.1 eV.", "Our list of phases has no other structure of this formula, so none was compared.", "r²SCAN puts the magnetic metals Cr, Fe and Co too low in energy beside many of their compounds, so one that has been made can seem unstable, most of all where that element is among its competing phases. In our tests, the formation energies of CoSb, Co₂P, Zr₂Co, HfCo₂, FeGe, FeSi and Cr₃Si lay about 0.1 to 0.2 eV per atom above measured ones, but those of Pt's alloys with Cr or Fe (CrPt₃, FePt, FePt₃ and Fe₃Pt) lay about as far below.", "r²SCAN can give a metal moments that are too large, or that the real one lacks, and can choose the wrong order."], "caution": "Some of these results are doubtful; see the notes after them.", "structure": {"cell": {"a": 3.229, "c": 7.484}, "sites": [["Sc", "1a", 0, 0, 0], ["Mg", "1b", 0.5, 0.5, 0.3039], ["Hf", "1a", 0, 0, 0.6014], ["Fe", "1b", 0.5, 0.5, 0.7823]], "relaxed_in": "r²SCAN", "before_relaxation": {"source": "a calculated one from the Alexandria database", "space_group": "P4mm", "cell": {"a": 3.074, "c": 8.253}, "sites": [["Sc", "1a", 0, 0, 0], ["Mg", "1b", 0.5, 0.5, 0.3134], ["Hf", "1a", 0, 0, 0.6214], ["Fe", "1b", 0.5, 0.5, 0.8028]]}}, "values": {"formation_energy_eV_per_atom": -0.028, "energy_above_hull_meV_per_atom": 87, "cohesive_energy_eV_per_atom": 4.22, "band_gap_eV": 0.0, "states_at_fermi_level_per_eV_per_atom": 0.44, "unenhanced_sommerfeld_coefficient_mJ_per_K2_per_mol_of_atoms": 1.03, "density_g_per_cm3": 6.46, "volume_Å3_per_atom": 19.5, "magnetic_order": "ferromagnetic", "kind_of_order_is_decided_in_this_method": false, "net_moment_μB_per_formula_unit": 0.96, "formation_energy_with_spin_orbit_eV_per_atom": -0.031, "band_gap_with_spin_orbit_eV": 0.0, "states_at_fermi_level_with_spin_orbit_per_eV_per_atom": 0.46, "dimensions_of_bonding": 3, "is_polar": true, "nearest_neighbours_Å": {"Hf–Fe": 2.65, "Sc–Fe": 2.8, "Mg–Hf": 3.19}, "neighbours": {"Sc": "4 Fe at 2.80 Å, 1 Hf at 2.98 Å, 4 Mg at 3.22 Å and 4 Sc at 3.23 Å", "Mg": "4 Hf at 3.19 Å, 4 Sc at 3.22 Å and 4 Mg at 3.23 Å", "Hf": "4 Fe at 2.65 Å, 1 Sc at 2.98 Å, 4 Mg at 3.19 Å and 4 Hf at 3.23 Å", "Fe": "4 Hf at 2.65 Å and 4 Sc at 2.80 Å"}, "shortest_distances_of_other_pairs_Å": {"Fe–Fe": 3.23, "Mg–Fe": 3.58}, "lowest_mixture_of_other_formulas": [{"formula": "ScMg", "space_group": "Pm-3m", "share_of_atoms": 0.475, "formation_energy_eV_per_atom": -0.039, "structure_is_from": "the Materials Project"}, {"formula": "HfFe2", "space_group": "Fd-3m", "share_of_atoms": 0.375, "formation_energy_eV_per_atom": -0.256, "structure_is_from": "the Materials Project"}, {"formula": "ScHf15", "space_group": "P-6m2", "share_of_atoms": 0.133, "formation_energy_eV_per_atom": -0.004, "structure_is_by_analogy": true}, {"formula": "ScMg3", "space_group": "P6_3/mmc", "share_of_atoms": 0.017, "formation_energy_eV_per_atom": -0.033, "structure_is_from": "the Materials Project"}], "energy_above_that_mixture_meV_per_atom": 87}, "notes_on_the_results": {"notes": ["The formation energy is relative to hcp Sc (ferromagnetic in r²SCAN, unlike the real metal; the moments lower that metal by about 40 meV per Sc atom), hcp Mg, hcp Hf and ferromagnetic bcc Fe.", "The magnetic order is undecided, since the lowest states are too close to rank with confidence."]}, "run_times": {"relaxation_and_ground_state": ["The learned potential PET-OMat, first guess at the structure, which DFT may not use (4 atoms): 12 s on 4 vCPUs (AMD EPYC).", "r²SCAN single point, 20 runs: from 5 s (4 atoms, 128 k-points, spin-polarised) to 72 s (8 atoms, 400 k-points, spin-polarised, light settings) on 4 vCPUs, summing to 11 min.", "r²SCAN single point, 4 runs (spin-polarised): from 15 s (16 atoms, 144 k-points, light settings) to 38 s (8 atoms, 576 k-points) on 16 vCPUs, summing to 1.7 min.", "r²SCAN relaxation (4 atoms, 486 k-points, spin-polarised, 7 steps): 36 s on 4 vCPUs (AMD EPYC).", "r²SCAN relaxation, 4 runs (spin-polarised): from 31 s (8 atoms, 1,350 k-points, 5 steps) to 1.9 min (8 atoms, 576 k-points, 4 steps) on 16 vCPUs, summing to 4.4 min.", "r²SCAN single point (4 atoms, 486 k-points, spin-polarised, light settings): 37 s on 4 vCPUs (Intel Xeon).", "r²SCAN single point with band energies (4 atoms, 2,700 k-points, bands at 234 k-points, spin-polarised): 27 s on 16 vCPUs (Intel Xeon).", "r²SCAN single point with density of states (4 atoms, 2,000 k-points, spin-polarised): 29 s on 16 vCPUs (Intel Xeon).", "r²SCAN+SOC single point with density of states (4 atoms, 2,000 k-points): 56 s on 16 vCPUs (Intel Xeon).", "Together these used 2.9 vCPU-hours."]}}